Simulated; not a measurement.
{"formula": "GdTiGe", "space_group": "I4/mmm", "property": "Raman spectrum", "method": {"name": "harmonic modes at Γ, from force constants by displacements in r²SCAN", "program": "The DFT code, with our own scripts for the modes and their symmetries", "known_error": "In our tests on 8 metals, half of 23 measured Raman lines were met within 2.1%, but three were 13 to 15% off."}, "notes": ["Only a few kinds of bond are examined in naming a mode's motion, so it may also stretch others.", "The lines' areas aren't calculated.", "Scattering by magnons is left out.", "The k-points can move a metal's low modes far: in our tests a denser mesh raised one by half in one metal, and made a large imaginary one real in another.", "The remaining notes are on the crystal's structure and ground state.", "r²SCAN can give a metal moments that are too large, or that the real one lacks, and can choose the wrong order."], "caution": "Some of these results are doubtful; see the notes after them.", "values": {"lines_allowed_by_symmetry": 4, "strongest_line_cm-1": null, "strongest_line_percent_of_area": null, "strongest_line_efficiency_1e-9_per_cm_per_sr": null, "total_efficiency_1e-9_per_cm_per_sr": null, "lines": [{"frequency_cm-1": 83, "symmetry": "Eg", "kinetic_energy_and_motion": "Gd 78%, Ge 22%"}, {"frequency_cm-1": 111, "symmetry": "A1g", "kinetic_energy_and_motion": "Gd 100%"}, {"frequency_cm-1": 174, "symmetry": "Eg", "kinetic_energy_and_motion": "Ge 78%, Gd 22%"}, {"frequency_cm-1": 175, "symmetry": "A1g", "kinetic_energy_and_motion": "Ge 100%; stretches Ti–Ge"}], "optical_modes_by_where_symmetry_allows_them": {"Raman": "2A1g + 2Eg", "infrared": "2A2u + 3Eu", "neither Raman nor infrared": "B2u"}}, "structure": {"cell": {"a": 4.073, "c": 15.552}, "sites": [["Gd", "4e", 0, 0, 0.1753], ["Ti", "4c", 0, 0.5, 0], ["Ge", "4e", 0, 0, 0.38]], "relaxed_in": "r²SCAN", "starting_structure": "a measured one from the Crystallography Open Database"}, "ground_state": {"method": "r²SCAN", "program": "dft", "energy_above_hull_meV_per_atom": 0, "magnetic_order": "ferromagnetic"}, "notes_on_the_results": {"notes": ["In r²SCAN the crystal has no gap, so any laser would be in resonance.", "A separate calculation of its harmonic spectrum, by frozen waves, found no imaginary mode at its own wavevectors."]}, "run_times": {"this_property": ["r²SCAN finite-difference Γ-point phonons with their ground state (6 atoms, 800 k-points, spin-polarised): 5.8 min on 16 vCPUs (Intel Xeon)."]}}